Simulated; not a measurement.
{"formula": "In2S3", "space_group": "Cmc2_1", "property": "one free layer's structure and bands, and the energy to peel it off the crystal", "method": {"name": "r²SCAN+rVV10, with HSE06 for the gap that is marked so", "program": "dft", "known_error": "In our tests its exfoliation energies lay within the wide scatter of measurements for three crystals and 35% under the one measurement for a fourth, the gaps of 11 monolayers were on average a fifth narrower than tunnelling spectra give on a substrate (which itself narrows them), and the ionisation energies of three dichalcogenides were within 0.15 eV of the usual values on a substrate, so that with the narrow gaps their affinities came out 0.4 to 0.6 eV too large, while wide-gap BN's ionisation energy was 1.5 eV too small. Those tests were all without HSE06."}, "notes": ["X lies along the layer's a, and Y along its b.", "The layer's values leave out spin–orbit coupling.", "The shortest contact between the crystal's layers is S–S.", "The layer was relaxed with about 14 Å of vacuum between its images, keeping its symmetry, and wasn't tested for distortions or unstable vibrations. Its cell is converged to about 0.3% by its stress, with any steps made between relaxations in fixed cells.", "The space group and the ground state are the bulk crystal's, as are the sizes of the errors in the later notes, though their warnings about the method hold for the layer too.", "The remaining notes are on the crystal's structure and ground state.", "The gap in r²SCAN+rVV10 is typically 20 to 30% too narrow, by our tests."], "caution": "Some of these results are doubtful; see the notes after them.", "values": {"exfoliation_energy_meV_per_Å2": 18.2, "exfoliation_energy_meV_per_atom": 46, "layer_band_gap_eV": 2.35, "layer_gap_is_direct": null, "layer_least_direct_gap_eV": 2.39, "layer_least_direct_gap_at": "Γ", "layer_band_gap_hse06_eV": 2.86, "layer_ionisation_energy_eV": 7.11, "layer_electron_affinity_eV": 4.76, "layer_magnetic_order": "none", "layer_thickness_between_outermost_nuclei_Å": 7.06, "layer_strain_when_freed_percent": {"least": -0.6, "greatest": 0.3}, "layer_spacing_in_the_crystal_Å": 9.46, "shortest_contact_between_layers_Å": 3.69}, "structure": {"free_layer": {"layer_group_in_its_standard_setting": "pm2_1n", "cell": {"a": 3.923, "b": 6.398, "gamma": 90.0}, "columns": ["element", "x", "y", "height_Å"], "atoms": [["In", 0.5, 0.5236, -2.509], ["In", 0.0, 0.9758, -1.597], ["In", 0.5, 0.4758, 1.597], ["In", 0.0, 0.0236, 2.509], ["S", 0.0, 0.695, -3.532], ["S", 0.5, 0.1498, -2.839], ["S", 0.5, 0.7428, -0.406], ["S", 0.0, 0.2428, 0.406], ["S", 0.0, 0.6498, 2.839], ["S", 0.5, 0.195, 3.532]], "relaxed_in": "r²SCAN+rVV10"}, "bulk_crystal": {"cell": {"a": 3.947, "b": 18.92, "c": 6.377}, "sites": [["In", "4a", 0, 0.1125, 0], ["In", "4a", 0, 0.3326, 0.0503], ["S", "4a", 0, 0.1019, 0.3769], ["S", "4a", 0, 0.2262, 0.7887], ["S", "4a", 0, 0.4382, 0.3229]], "relaxed_in": "r²SCAN+rVV10", "starting_structure": "a calculated one from the Alexandria database"}}, "ground_state": {"method": "r²SCAN+rVV10", "program": "dft", "energy_above_hull_meV_per_atom": 20, "magnetic_order": "none"}, "notes_on_the_results": {"notes": ["The layer's gap comes out indirect, with its valence top at a point 0.7 of the way from Γ to X and its conduction bottom at Γ, but by under 0.1 eV, too little for the method to settle.", "In HSE06, by the DFT code, at the same positions and without spin–orbit coupling, the layer's gap is 2.86 eV, direct or nearly so. The crystal's gap in HSE06 is 2.22 eV.", "The remaining notes are on the crystal's structure and ground state.", "The crystal lies 20 meV per atom above another structure of this formula, a measured one (COD 4000813) in space group I4_1/amd."]}, "run_times": {"this_property": ["r²SCAN+rVV10 single point, 9 runs (10 atoms): from 10 s (72 k-points) to 16 s (24 k-points, cell with vacuum) on 4 vCPUs (AMD EPYC), summing to 1.8 min.", "r²SCAN+rVV10 relaxation in a fixed cell, 3 runs (10 atoms, 24 k-points, cell with vacuum): from 23 s (4 steps) to 28 s (5 steps) on 4 vCPUs (AMD EPYC), summing to 76 s.", "r²SCAN+rVV10 relaxation in a fixed cell (10 atoms, 24 k-points, cell with vacuum, 4 steps): 8 s on 16 vCPUs (Intel Xeon).", "r²SCAN+rVV10 single point with band energies (10 atoms, 24 k-points, bands at 54 k-points, cell with vacuum): 16 s on 16 vCPUs (AMD EPYC).", "r²SCAN+rVV10 single point with band energies (10 atoms, 24 k-points, bands at 15 k-points, cell with vacuum): 22 s on 4 vCPUs (AMD EPYC).", "HSE06 single point with band energies, 2 runs (10 atoms): 15 s (18 k-points, bands at 2 k-points) and 23 s (36 k-points, bands at 3 k-points) on 16 vCPUs (AMD EPYC).", "Together these used 30 vCPU-minutes."]}}